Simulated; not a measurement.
{"formula": "TmBi2O4Br", "space_group": "P4/mmm", "property": "surface energy and band edges", "of": {"face": "(1 0 2)", "termination": "O, with O at 0.24 Å and Bi at 0.76 Å beneath it as cut"}, "method": {"name": "r²SCAN on a slab, with HSE06 for the band edges that are marked so", "program": "our DFT code", "known_error": "In our tests on ten faces, ionisation energies were on average 0.4 eV off in HSE06 and 0.8 in r²SCAN, and up to 1.1 and 1.7 too low (MgO), and seven faces' affinities 0.3 and 0.4 eV off on average, and up to 0.9 and 1.2; the surface energy is untested."}, "notes": ["The cut breaks 8.6 Bi–Br (3.47 Å), 4.3 Bi–O (2.22 Å) and 4.3 Tm–O (2.35 Å) bonds per nm², for the two new faces together.", "The band edges leave out the 4f levels of Tm, which may really lie in the gap and set the ionisation energy or the affinity.", "The slab is bare and stoichiometric. A learned potential (PET-OMat) chose its cut and starting positions, from which r²SCAN relaxed it, with its middle held. A reconstruction may have been missed.", "The remaining notes are on the crystal's structure and ground state.", "Tm is calculated as trivalent, with its 4f electrons held in the core, so their moment and levels are left out. Its PAW file is pslibrary's, regenerated with an added f projector that was set by agreement with VASP.", "Tm's empty 4f level may really lie below the conduction band, and narrow the gap.", "The gap in r²SCAN is typically 20 to 30% too narrow, by our tests.", "With spin–orbit coupling a gap in r²SCAN is usually too narrow, so it needn't be nearer the real one than the gap without.", "The ground state's values with spin–orbit coupling are our DFT code's without it, plus the changes that VASP finds in r²SCAN, since our DFT code can't add it with our PAW files that hold 4f electrons in the core."], "caution": "Some of these results are doubtful; see the notes after them.", "values": {"surface_energy_J_per_m2": 0.58, "ionisation_energy_eV": 5.94, "electron_affinity_eV": 4.06, "ionisation_energy_hse06_eV": 6.31, "electron_affinity_hse06_eV": 3.94, "gap_at_face_eV": 1.88, "tensile_surface_stress_averaged_over_directions_N_per_m": 1.0, "outer_atoms_move_out_from_slab_middle_A": {"O": -0.27}}, "structure": {"cell": {"a": 3.848, "c": 9.235}, "sites": [["Tm", "1a", 0, 0, 0], ["Bi", "2h", 0.5, 0.5, 0.2661], ["O", "4i", 0, 0.5, 0.1452], ["Br", "1b", 0, 0, 0.5]], "relaxed_in": "r²SCAN", "starting_structure": "a measured one from the Crystallography Open Database", "slab": {"atoms": 48, "thickness_A": 17.7, "surface_cell": {"a": 3.85, "b": 12.02, "gamma": 90.0}}}, "ground_state": {"method": "r²SCAN", "program": "our DFT code", "energy_above_hull_meV_per_atom": 0, "magnetic_order_without_4f_moments": "none"}, "notes_on_the_results": {"notes": ["The surface stress isn't converged with thickness: a thinner slab gives 0.7 N/m.", "The values leave out spin–orbit coupling, which takes the crystal's gap from 1.88 to 1.70 eV, and can move both band edges.", "The remaining notes are on the crystal's structure and ground state.", "The ground state's band edges weren't searched for again with spin–orbit coupling, so its gap with that may be too wide."]}, "run_times": {"this_property": ["The learned potential PET-OMat, first guess at the structure, which DFT may not use (8 atoms): 11 s on 4 vCPUs (AMD EPYC).", "The learned potential PET-OMat, screening and relaxations of candidate slabs, 2 runs (at most 128 atoms): 51 s (1 face) and 5.2 min (14 faces) on 16 vCPUs (AMD EPYC).", "Our DFT code, r²SCAN relaxation in a fixed cell, 4 runs (cell with vacuum): from 12 s (32 atoms, 9 k-points, 5 steps) to 41 s (48 atoms, 10 k-points, 7 steps) on 16 vCPUs (AMD EPYC), summing to 95 s.", "Our DFT code, r²SCAN single point, 6 runs: from 10 s (16 atoms, 48 k-points) to 53 s (32 atoms, 12 k-points, cell with vacuum) on 4 vCPUs (AMD EPYC), summing to 2.4 min.", "Our DFT code, r²SCAN single point, 2 runs (48 atoms, cell with vacuum): 18 s (16 k-points) and 18 s (12 k-points) on 16 vCPUs (AMD EPYC).", "Our DFT code, r²SCAN single point with band energies, 2 runs (48 atoms, cell with vacuum): 34 s (16 k-points, bands at 17 k-points) and 38 s (12 k-points, bands at 21 k-points) on 16 vCPUs (AMD EPYC).", "Our DFT code, r²SCAN single point with band energies, 2 runs (8 atoms, bands at 1 k-point): 6 s (72 k-points) and 6 s (64 k-points) on 4 vCPUs (AMD EPYC).", "Our DFT code, HSE06 single point with band energies (8 atoms, 72 k-points, bands at 3 k-points): 44 s on 16 vCPUs (AMD EPYC).", "Our DFT code, HSE06 single point, 2 runs (32 atoms, cell with vacuum): 2.8 min (9 k-points) and 4.7 min (4 k-points) on 16 vCPUs (AMD EPYC).", "Together these used 4.9 vCPU-hours.", "These runs were for 2 cuts of its faces together."]}}